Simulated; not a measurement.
{"formula": "RbTlMoBr6", "space_group": "P-31c", "property": "relaxed structure and formation energy", "method": {"name": "r²SCAN+U+rVV10 (U = 2.7 eV on Mo)", "program": "our DFT code", "known_error": "On oxides and halides with a U in our tests, it missed measured formation enthalpies by 0.03 eV per atom and volumes by 2% on average. Its competing phases and elements may have used any of our builds. Put on one zero, their energies agreed within 0.13 meV per atom in nine of ten, but about one magnetic run in fifty ended in another state."}, "notes": ["The values with spin–orbit coupling rest on a further run, with no atom moved and the spins started along c. All the others leave it out. In our tests on six compounds, our DFT code and VASP differed by 0.01 eV per atom on average in the coupling's effect on the formation energy.", "The hull is built from a list of measured and predicted phases of these elements, in the same method. Most of those were relaxed by a learned potential and then loosely by DFT, which in a few left the potential's cell as it was.", "The energies of the metals with a U, and of O₂, F₂ and Cl₂, each have a shift that is fitted to measured formation enthalpies.", "The formation energy is relative to bcc Rb, hcp Tl, Mo's fitted energy and solid Br₂.", "Our list of phases has no other structure of this formula, so none was compared.", "r²SCAN+U+rVV10 can choose the wrong magnetic order, or give one to a crystal that really has none."], "caution": "Some of these results are doubtful; see the notes after them.", "values": {"formation_energy_eV_per_atom": -1.034, "energy_above_hull_meV_per_atom": 68, "band_gap_eV": 0.55, "gap_is_direct": false, "least_direct_gap_eV": 1.33, "density_g_per_cm3": 4.4, "volume_Å3_per_atom": 36.3, "magnetic_order": "ferromagnetic", "kind_of_order_is_decided_in_this_method": false, "net_moment_μB_per_formula_unit": 2.0, "formation_energy_with_spin_orbit_eV_per_atom": -1.017, "band_gap_with_spin_orbit_eV": 0.52, "dimensions_of_bonding": 3, "is_polar": false, "nearest_neighbours_Å": {"Mo–Br": 2.61, "Tl–Br": 2.99, "Rb–Br": 3.34}, "neighbours": {"Rb": "6 Br at 3.34 Å [RbBr₆ octahedron]", "Tl": "6 Br at 2.99 Å [TlBr₆ octahedron, angles 75 to 96°]", "Mo": "6 Br at 2.61 Å [MoBr₆ octahedron]", "Br": "1 Mo at 2.61 Å, 1 Tl at 2.99 Å and 1 Rb at 3.34 Å"}, "lowest_mixture_of_other_formulas": [{"formula": "MoBr3", "space_group": "R-3", "share_of_atoms": 0.296, "formation_energy_eV_per_atom": -0.895, "structure_is_by_analogy": true}, {"formula": "Rb3Mo2Br9", "space_group": "P6_3/mmc", "share_of_atoms": 0.259, "formation_energy_eV_per_atom": -1.406, "structure_is_from": "the Materials Project"}, {"formula": "Rb3Tl2Br9", "space_group": "P2_1/c", "share_of_atoms": 0.259, "formation_energy_eV_per_atom": -1.229, "structure_is_by_analogy": true}, {"formula": "Tl2Br3", "space_group": "C2/c", "share_of_atoms": 0.185, "formation_energy_eV_per_atom": -0.826, "structure_is_from": "the Materials Project"}], "energy_above_that_mixture_meV_per_atom": 68}, "structure": {"cell": {"a": 7.348, "c": 13.974}, "sites": [["Rb", "2b", 0, 0, 0], ["Tl", "2c", "1/3", "2/3", 0.25], ["Mo", "2d", "2/3", "1/3", 0.25], ["Br", "12i", 0.039, 0.3863, 0.6405]], "relaxed_in": "r²SCAN+U+rVV10 (U = 2.7 eV on Mo)", "before_relaxation": {"source": "a calculated one from the Alexandria database", "space_group": "P-31c", "cell": {"a": 7.79, "c": 13.692}, "sites": [["Rb", "2b", 0, 0, 0], ["Tl", "2c", "1/3", "2/3", 0.25], ["Mo", "2d", "2/3", "1/3", 0.25], ["Br", "12i", 0.0621, 0.4, 0.6417]]}}, "notes_on_the_results": {"notes": ["DFT reaches this structure both by itself and after a learned potential has taken the relaxation's first steps. No distortion of lower symmetry was looked for, except any that an order of spins or orbitals brings, so the crystal may be unstable against one.", "Through its 6 Br, Tl shares edges with 3 Mo. Through its 6 Br, Mo shares edges with 3 Tl. That count leaves out Rb.", "The magnetic order is undecided, since the lowest states are too close to rank with confidence.", "The gap depends on the order: in r²SCAN+U+rVV10 and on the same k-points, another state, with opposed spins and no net moment, has a gap that is 0.10 eV wider.", "Occupations of the d shells' natural orbitals, out of 1 for each spin, with U = 2.7 eV on Mo: Mo, majority 0.97 × 2, 0.96, 0.40 × 2 and minority 0.30 × 2, 0.10 × 3.", "The band gap runs from the top of the valence bands at a point near k = (0.2, 0.2, 0) in the minority spin to the bottom of the conduction bands at Γ in the other. The least direct gap within one spin lies at a point near k = (0.47, −0.24, 0.39). Here k is in the reciprocal axes of the conventional cell.", "The gap in r²SCAN+U+rVV10 may be too narrow, but a U on Mo or W can also open a gap in a crystal that is really a metal."]}, "run_times": {"relaxation_and_ground_state": ["The learned potential PET-MAD, first guess at the structure, which DFT may not use (18 atoms): 16 s on 4 vCPUs (AMD EPYC).", "Our DFT code, r²SCAN+U+rVV10 single point, 11 runs (18 atoms): from 20 s (32 k-points, light settings) to 1.8 min (18 k-points, spin-polarised) on 4 vCPUs (Intel Xeon), summing to 9.0 min.", "Our DFT code, r²SCAN+U+rVV10 single point, 8 runs (spin-polarised): from 13 s (18 atoms, 32 k-points, light settings) to 37 s (36 atoms, 16 k-points, light settings) on 16 vCPUs, summing to 2.9 min.", "Our DFT code, r²SCAN+U+rVV10 search for the lowest filling of the orbitals, 2 runs (18 atoms, 2×2×2 k-mesh, spin-polarised, light settings): 67 s to 11 min each on 4 vCPUs (Intel Xeon).", "Our DFT code, r²SCAN+U+rVV10 relaxation, 5 runs (18 atoms, spin-polarised): from 15 s (48 k-points, 2 steps) to 37 s (48 k-points, 9 steps) on 16 vCPUs (Intel Xeon), summing to 2.1 min.", "Our DFT code, r²SCAN+U+rVV10 single point with band energies, 4 runs (18 atoms, spin-polarised): from 15 s (75 k-points, bands at 12 k-points) to 42 s (75 k-points, bands at 37 k-points) on 16 vCPUs (Intel Xeon), summing to 1.9 min.", "Our DFT code, r²SCAN+U+rVV10+SOC single point with band energies (18 atoms, 32 k-points, bands at 17 k-points): 44 s on 16 vCPUs (AMD EPYC).", "Together these used 3.4 vCPU-hours."]}}